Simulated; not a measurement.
{"formula": "CsNa2Ca2F7", "space_group": "I4/mmm", "property": "relaxed structure and formation energy", "method": {"name": "r²SCAN", "program": "dft", "known_error": "On oxides and halides in our tests, it missed measured formation enthalpies by 0.07 eV per atom and volumes by 1% on average. Its competing phases and elements may have used any of our builds. Put on one zero, their energies agreed within 0.13 meV per atom in nine of ten, but about one magnetic run in fifty ended in another state."}, "notes": ["A learned potential took the relaxation's first steps, and DFT finished it. No distortion of lower symmetry was looked for, except any that an order of spins or orbitals brings, so the crystal may be unstable against one.", "The hull is built from a list of measured and predicted phases of these elements, in the same method. Most of those were relaxed by a learned potential and then loosely by DFT, which in a few left the potential's cell as it was.", "A label such as F1 counts that element's sites, in the structure's order.", "The formation energy is relative to bcc Cs, bcc Na, fcc Ca and F₂ molecules.", "Our list of phases has no other structure of this formula, so none was compared.", "The gap of a halide in r²SCAN is typically 25 to 35% too narrow, by our tests."], "values": {"formation_energy_eV_per_atom": -3.562, "energy_above_hull_meV_per_atom": 42, "cohesive_energy_eV_per_atom": 4.66, "band_gap_eV": 7.46, "gap_is_direct": false, "least_direct_gap_eV": 7.66, "density_g_per_cm3": 3.36, "volume_Å3_per_atom": 16.15, "magnetic_order": "none", "dimensions_of_bonding": 3, "is_polar": false, "nearest_neighbours_Å": {"Ca–F": 2.23, "Na–F": 2.28, "Cs–F": 3.19}, "neighbours": {"Cs": "12 F (4 at 3.19 and 8 at 3.25 Å) [CsF₁₂ cuboctahedron]", "Na": "6 F (4 at 2.28 and 2 at 2.42 Å) [NaF₆ octahedron, angles 83 to 97°]", "Ca": "6 F (2 at 2.23 and 4 at 2.26 Å) [CaF₆ octahedron]", "F1": "2 Ca at 2.23 Å (180° apart) and 4 Cs at 3.19 Å", "F2": "1 Ca at 2.23 Å and 4 Na at 2.28 Å", "F3": "2 Ca at 2.26 Å, 1 Na at 2.42 Å and 2 Cs at 3.25 Å"}, "shortest_distances_of_other_pairs_Å": {"Na–Na": 3.19, "Na–Ca": 3.39, "Cs–Ca": 3.89}, "lowest_mixture_of_other_formulas": [{"formula": "CsCaF3", "space_group": "Pm-3m", "share_of_atoms": 0.417, "formation_energy_eV_per_atom": -3.74, "structure_is_from": "the Materials Project"}, {"formula": "NaF", "space_group": "Fm-3m", "share_of_atoms": 0.333, "formation_energy_eV_per_atom": -2.951, "structure_is_from": "the Materials Project"}, {"formula": "CaF2", "space_group": "Fm-3m", "share_of_atoms": 0.25, "formation_energy_eV_per_atom": -4.245, "structure_is_from": "the Materials Project"}], "energy_above_that_mixture_meV_per_atom": 42}, "structure": {"cell": {"a": 4.513, "c": 19.023}, "sites": [["Cs", "2a", 0, 0, 0], ["Na", "4d", 0, 0.5, 0.25], ["Ca", "4e", 0, 0, 0.3827], ["F", "2b", 0, 0, 0.5], ["F", "4e", 0, 0, 0.2653], ["F", "8g", 0, 0.5, 0.1226]], "relaxed_in": "r²SCAN", "before_relaxation": {"source": "a calculated one from the Alexandria database", "space_group": "I4/mmm", "cell": {"a": 4.574, "c": 19.42}, "sites": [["Cs", "2a", 0, 0, 0], ["Na", "4d", 0, 0.5, 0.25], ["Ca", "4e", 0, 0, 0.3837], ["F", "2b", 0, 0, 0.5], ["F", "4e", 0, 0, 0.2673], ["F", "8g", 0, 0.5, 0.1215]]}}, "notes_on_the_results": {"notes": ["Through its 6 F, Na shares edges with 4 Na and 4 Ca, and corners with 4 Na (Na–F–Na 165°). Through its 6 F, Ca shares edges with 4 Na, and corners with 5 Ca (Ca–F–Ca 175 to 180°). That count leaves out Cs.", "No moments survive from a start with parallel spins.", "The band gap is indirect, from the zone-boundary point k = (0.5, 0.5, 0.5) to Γ. The least direct gap lies at Γ. Here k is in the reciprocal axes of the conventional cell."]}, "run_times": {"relaxation_and_ground_state": ["The learned potential PET-MAD, first guess at the structure, which DFT may not use (12 atoms): 12 s on 4 vCPUs (AMD EPYC).", "r²SCAN single point, 2 runs (12 atoms): 12 s (243 k-points) and 15 s (75 k-points, spin-polarised) on 4 vCPUs (Intel Xeon).", "r²SCAN relaxation (12 atoms, 75 k-points, 5 steps): 13 s on 4 vCPUs (Intel Xeon).", "r²SCAN single point with band energies, 3 runs (12 atoms, 75 k-points): from 8 s (bands at 13 k-points) to 26 s (bands at 50 k-points) on 4 vCPUs (Intel Xeon), summing to 42 s.", "Together these used 6.3 vCPU-minutes."]}}